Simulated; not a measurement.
{"formula": "BaRh5Sb3", "space_group": "Cmcm", "property": "electric field gradients and quadrupole couplings", "method": {"name": "r²SCAN", "program": "dft", "known_error": "In our tests on 74 crystals, 83 quadrupole couplings of various elements lay typically 10% from the measured ones, and within 25% four times in five, though small ones can be far off."}, "notes": ["The gradients are for atoms at rest. Vzz is the tensor's principal value of largest size. A coupling is the size of eQVzz/h, for the isotope's tabulated quadrupole moment Q (Stone, IAEA, INDC(NDS)-0833, 2021). A site's number counts its element's sites in the structure's order.", "Spin–orbit coupling is left out, which can move the gradients at and beside Sb. In our tests it moved some heavy elements' by next to nothing, and Bi's in Bi₂Se₃ by over half."], "caution": "Some of these results are doubtful; see the notes after them.", "values": {"sites": {"Ba": {"Vzz_1e21_V_per_m2": 2.98, "asymmetry": 0.53, "isotope": "137Ba", "quadrupole_coupling_size_MHz": 17.0, "highest_NQR_line_MHz": 8.88}, "Rh1": {"Vzz_1e21_V_per_m2": 5.46, "asymmetry": 0.7}, "Rh2": {"Vzz_1e21_V_per_m2": -2.32, "asymmetry": 0.15}, "Rh3": {"Vzz_1e21_V_per_m2": 6.61, "asymmetry": 0.66}, "Sb1": {"Vzz_1e21_V_per_m2": -13.2, "asymmetry": 0.96, "Vzz_axis": "along a", "isotope": "121Sb", "quadrupole_coupling_size_MHz": 173, "highest_NQR_line_MHz": 46.0}, "Sb2": {"Vzz_1e21_V_per_m2": -10.3, "asymmetry": 0.89, "Vzz_axis": "at 35° to its shortest bond (to Rh)", "isotope": "121Sb", "quadrupole_coupling_size_MHz": 136, "highest_NQR_line_MHz": 36.6}}}, "structure": {"cell": {"a": 4.183, "b": 13.375, "c": 13.176}, "sites": [["Ba", "4c", 0, 0.1766, 0.25], ["Rh", "4a", 0, 0, 0], ["Rh", "8f", 0, 0.1918, 0.5682], ["Rh", "8f", 0, 0.448, 0.1394], ["Sb", "4c", 0, 0.9051, 0.25], ["Sb", "8f", 0, 0.3794, 0.5416]], "relaxed_in": "r²SCAN", "starting_structure": "a calculated one from the Alexandria database"}, "ground_state": {"method": "r²SCAN", "program": "dft", "energy_above_hull_meV_per_atom": 0, "magnetic_order": "none"}, "notes_on_the_results": {"notes": ["By Löwdin's projections, Sb1's p orbital along the axis of Vzz holds 1.17 electrons, and the two across it 1.11 each on average; Sb2's p orbital along the axis of Vzz holds 1.12 electrons, and the two across it 1.08 each on average. These counts move charge from anions to cations, so they compare only between sites with like neighbours, and to about 0.03 electron. In our tests an imbalance of under 0.2 electron followed the gradient poorly.", "At Ba, Rh1, Rh2 and Rh3, a coarser mesh of k-points may change the gradient by up to a quarter, or by 0.04 × 10²¹ V/m² where it is small.", "Where the asymmetry is near 1, Vzz's sign and axis say little."]}, "run_times": {"this_property": ["r²SCAN single point with electric field gradients, 2 runs (18 atoms): 51 s (288 k-points) and 67 s (576 k-points) on 16 vCPUs (Intel Xeon).", "r²SCAN single point (18 atoms, 288 k-points): 27 s on 16 vCPUs (AMD EPYC).", "Together these used 39 vCPU-minutes."]}}